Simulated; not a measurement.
{"formula": "MnPd14Bi", "space_group": "P4/mmm", "property": "relaxed structure and formation energy", "method": {"name": "r²SCAN", "program": "our DFT code", "known_error": "On magnetic metals in our tests, it missed measured formation enthalpies by 0.08 eV per atom and volumes by 2% on average. Its competing phases and elements may have used any of our builds. Put on one zero, their energies agreed within 0.13 meV per atom in nine of ten, but about one magnetic run in fifty ended in another state."}, "notes": ["A learned potential took the relaxation's first steps, and DFT finished it. No distortion of lower symmetry was looked for, except any that an order of spins or orbitals brings, so the crystal may be unstable against one.", "The values with spin–orbit coupling rest on a further run, with no atom moved and the spins started along c. All the others leave it out. In our tests on six compounds, our DFT code and VASP differed by 0.01 eV per atom on average in the coupling's effect on the formation energy.", "The hull is built from a list of measured and predicted phases of these elements, in the same method. Most of those were relaxed by a learned potential and then loosely by DFT, which in a few left the potential's cell as it was.", "In our tests the cohesive energies of 22 transition metals missed by 0.4 eV per atom on average, and a compound carries its elements' errors in proportion.", "Without spin–orbit coupling, which lowers free atoms of Tl, Pb, Bi and Po, the cohesive energy is too high.", "The states at the Fermi level are averaged over about 0.1 eV.", "A label such as Pd1 counts that element's sites, in the structure's order.", "The formation energy is relative to antiferromagnetic δ-Mn (lower in r²SCAN than its usual form), fcc Pd (ferromagnetic in r²SCAN, unlike the real metal; the moments lower that metal by about 10 meV per Pd atom) and rhombohedral Bi.", "Our list of phases has no other structure of this formula, so none was compared.", "r²SCAN can give a metal moments that are too large, or that the real one lacks, and can choose the wrong order."], "caution": "Some of these results are doubtful; see the notes after them.", "values": {"formation_energy_eV_per_atom": -0.154, "energy_above_hull_meV_per_atom": 21, "cohesive_energy_eV_per_atom": 4.09, "band_gap_eV": 0.0, "states_at_fermi_level_per_eV_per_atom": 1.04, "unenhanced_sommerfeld_coefficient_mJ_per_K2_per_mol_of_atoms": 2.45, "density_g_per_cm3": 11.78, "volume_Å3_per_atom": 15.45, "magnetic_order": "ferromagnetic", "kind_of_order_is_decided_in_this_method": false, "net_moment_μB_per_formula_unit": 6.17, "formation_energy_with_spin_orbit_eV_per_atom": -0.139, "band_gap_with_spin_orbit_eV": 0.0, "states_at_fermi_level_with_spin_orbit_per_eV_per_atom": 1.05, "dimensions_of_bonding": 3, "is_polar": false, "nearest_neighbours_Å": {"Pd–Pd": 2.76, "Mn–Pd": 2.78, "Pd–Bi": 2.81}, "neighbours": {"Mn": "12 Pd (8 at 2.78 and 4 at 2.81 Å) [cuboctahedron]", "Pd1 and Pd3": "12 Pd at 2.76 to 2.81 Å [cuboctahedron]", "Pd2": "12 Pd (8 at 2.80 and 4 at 2.81 Å) [cuboctahedron]", "Pd4": "8 Pd at 2.80 Å, 2 Mn at 2.81 Å and 2 Bi at 2.81 Å [cuboctahedron]", "Pd5": "10 Pd at 2.76 to 2.85 Å, 1 Mn at 2.78 Å and 1 Bi at 2.82 Å [cuboctahedron]", "Bi": "12 Pd (4 at 2.81 and 8 at 2.82 Å) [cuboctahedron]"}, "shortest_distances_of_other_pairs_Å": {"Mn–Bi": 3.97}, "lowest_mixture_of_other_formulas": [{"formula": "Pd13Bi2", "space_group": "P-1", "share_of_atoms": 0.469, "formation_energy_eV_per_atom": -0.161, "structure_is_from": "our own calculations"}, {"formula": "MnPd7", "space_group": "Fm-3m", "share_of_atoms": 0.417, "formation_energy_eV_per_atom": -0.198, "structure_is_from": "OQMD"}, {"formula": "MnPd10", "space_group": "C2/m", "share_of_atoms": 0.115, "formation_energy_eV_per_atom": -0.144, "structure_is_by_analogy": true}], "energy_above_that_mixture_meV_per_atom": 21}, "structure": {"cell": {"a": 5.614, "c": 7.843}, "sites": [["Mn", "1a", 0, 0, 0], ["Pd", "1b", 0, 0, 0.5], ["Pd", "1d", 0.5, 0.5, 0.5], ["Pd", "2e", 0, 0.5, 0.5], ["Pd", "2f", 0, 0.5, 0], ["Pd", "8r", 0.2462, 0.2462, 0.252], ["Bi", "1c", 0.5, 0.5, 0]], "relaxed_in": "r²SCAN", "before_relaxation": {"source": "a calculated one from the Alexandria database", "space_group": "P4/mmm", "cell": {"a": 5.683, "c": 7.854}, "sites": [["Mn", "1a", 0, 0, 0], ["Pd", "1b", 0, 0, 0.5], ["Pd", "1d", 0.5, 0.5, 0.5], ["Pd", "2e", 0, 0.5, 0.5], ["Pd", "2f", 0, 0.5, 0], ["Pd", "8r", 0.2457, 0.2457, 0.2513], ["Bi", "1c", 0.5, 0.5, 0]]}}, "notes_on_the_results": {"notes": ["The magnetic order is undecided, since the lowest states are too close to rank with confidence."]}, "run_times": {"relaxation_and_ground_state": ["The learned potential PET-OMat, first guess at the structure, which DFT may not use (16 atoms): 8 s on 4 vCPUs (AMD EPYC).", "Our DFT code, r²SCAN single point, 3 runs (16 atoms, spin-polarised): from 28 s (36 k-points) to 77 s (192 k-points, light settings) on 4 vCPUs (Intel Xeon), summing to 2.4 min.", "Our DFT code, r²SCAN single point, 9 runs (spin-polarised): from 8 s (16 atoms, 200 k-points, light settings) to 52 s (32 atoms, 432 k-points) on 16 vCPUs, summing to 4.0 min.", "Our DFT code, r²SCAN relaxation (16 atoms, 150 k-points, spin-polarised, 5 steps): 11 s on 16 vCPUs (AMD EPYC).", "Our DFT code, r²SCAN single point with band energies (16 atoms, 864 k-points, bands at 100 k-points, spin-polarised): 35 s on 16 vCPUs (AMD EPYC).", "Our DFT code, r²SCAN single point with density of states (16 atoms, 72 k-points, 576-point k-mesh for the density of states, spin-polarised): 15 s on 16 vCPUs (AMD EPYC).", "Our DFT code, r²SCAN+SOC single point with density of states (16 atoms, 72 k-points, 576-point k-mesh for the density of states): 40 s on 16 vCPUs (AMD EPYC).", "Together these used 1.7 vCPU-hours."]}}